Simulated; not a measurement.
{"formula": "CuCoO3", "space_group": "R-3", "property": "band gap and magnetic moments under pressure", "method": {"name": "r²SCAN+U (U = 2.3 eV on Co), from cells of slightly less and more volume with the shape and atoms relaxed, at 0 K", "program": "dft", "known_error": "In our tests of r²SCAN on nine mostly stiff crystals without moments, the gap's dE/d ln V was on average 1.0 eV from the measured one and its dE/dP 7 meV per GPa, though a soft crystal's error per GPa can be many times that, and those tests say nothing of a magnet's slopes."}, "notes": ["The remaining notes are on the crystal's structure and ground state.", "r²SCAN binds monovalent Cu in oxides too weakly against divalent Cu and the metal, by about 0.1 eV for each Cu atom in our test against measurement. So it makes Cu₂O unstable against CuO and Cu, though the real one is stable.", "r²SCAN+U can choose the wrong magnetic order, or give one to a crystal that really has none."], "caution": "Some of these results are doubtful; see the notes after them.", "structure": {"cell": {"a": 4.849, "c": 13.228}, "sites": [["Cu", "6c", 0, 0, 0.1468], ["Co", "6c", 0, 0, 0.3441], ["O", "18f", 0.0096, 0.3091, 0.253]], "relaxed_in": "r²SCAN+U (U = 2.3 eV on Co)", "starting_structure": "a calculated one from the Open Quantum Materials Database"}, "values": {"gap_slope_with_pressure_meV_per_GPa": 0.4, "gap_slope_with_log_volume_eV": -0.08, "least_direct_gap_slope_with_log_volume_eV": -0.3, "log_moment_slope_with_log_volume": 0.95, "hydrostatic_bulk_modulus_GPa": 227}, "ground_state": {"method": "r²SCAN+U", "program": "dft", "energy_above_hull_meV_per_atom": 40, "band_gap_eV": 1.01, "magnetic_order": "antiferromagnetic"}, "notes_on_the_results": {"notes": ["With 2% less and more volume (steps of 0.02 in ln V), and the shape and atoms relaxed, in the same magnetic order, the pressure changes by +4.76 and −4.32 GPa, which is a bulk modulus of 227 GPa. Each 1% of volume changes a by 0.31% and c by 0.39%.", "The r²SCAN+U gap changes by +1 meV when squeezed and by −2 meV when stretched, so dE/d ln V is −0.08 eV and dE/dP is 0.4 meV per GPa.", "The least direct gap changes by +6 meV when squeezed and by −6 meV when stretched, so its dE/d ln V is −0.30 eV and its dE/dP is 1.3 meV per GPa.", "The integral of the spin density's size, which is 0.41 μB per atom, changes by −1.86% when squeezed and by +1.94% when stretched, so d ln m/d ln V is 0.95.", "A slope of under 1 eV in the volume is within the method's error, so even its sign is unsure.", "The remaining notes are on the crystal's structure and ground state.", "One compound that might be among its lowest competing phases, Cu₅Co₁₉O₃₂ (structure by analogy, space group R3m, with 56 atoms in its primitive cell), went uncalculated, so the energy above the hull may be too low.", "The crystal has moments on Cu, which has no U, and in our tests on such compounds the gap in r²SCAN+U was typically a third of HSE06's."]}, "run_times": {"this_property": ["r²SCAN+U relaxation in a fixed cell, 5 runs (10 atoms, 432 k-points, spin-polarised): from 13 s (1 step) to 24 s (4 steps) on 16 vCPUs (AMD EPYC), summing to 92 s.", "r²SCAN+U single point with band energies, 3 runs (10 atoms, 432 k-points, bands at 42 k-points, spin-polarised): 12 to 14 s each on 16 vCPUs (AMD EPYC), summing to 39 s.", "Together these used 35 vCPU-minutes."]}}